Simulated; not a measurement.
{"formula": "TaSe2", "space_group": "P6_3/mmc", "property": "electric field gradients and quadrupole couplings", "method": {"name": "r²SCAN+rVV10", "program": "dft", "known_error": "In our tests on 74 crystals, none a known magnet or with a U, 83 quadrupole couplings lay typically 10% from the measured ones, but small ones can be far off, and in four salts with nearly degenerate d orbitals Fe's Mössbauer splittings were mostly 1.6 to 3 times too large."}, "notes": ["The gradients are for atoms at rest. Vzz is the tensor's principal value of largest size. A coupling is the size of eQVzz/h, for the isotope's tabulated quadrupole moment Q (Stone, IAEA, INDC(NDS)-0833, 2021). A site's number counts its element's sites in the structure's order.", "Spin–orbit coupling is left out, which can move the gradients at and beside Ta. In our tests it moved some heavy elements' by next to nothing, and Bi's in Bi₂Se₃ by over half.", "The remaining notes are on the crystal's structure and ground state.", "The magnetic orders were compared without spin–orbit coupling, which is strong on Ta, and can change which is lowest.", "r²SCAN+rVV10 can give a metal moments that are too large, or that the real one lacks, and can choose the wrong order."], "caution": "Some of these results are doubtful; see the notes after them.", "values": {"sites": {"Ta1": {"Vzz_1e21_V_per_m2": -17.7, "asymmetry": 0.01, "Vzz_axis": "along c", "isotope": "181Ta", "quadrupole_coupling_size_MHz": 1356, "highest_NQR_line_MHz": 291}, "Ta2": {"Vzz_1e21_V_per_m2": -16.3, "asymmetry": 0.05, "Vzz_axis": "along c", "isotope": "181Ta", "quadrupole_coupling_size_MHz": 1251, "highest_NQR_line_MHz": 268}, "Se1": {"Vzz_1e21_V_per_m2": -1.81, "asymmetry": 0.03}, "Se2": {"Vzz_1e21_V_per_m2": -5.62, "asymmetry": 0.04}}}, "structure": {"cell": {"a": 3.47, "c": 25.371}, "sites": [["Ta", "2a", 0, 0, 0], ["Ta", "2b", 0, 0, 0.25], ["Se", "4f", "1/3", "2/3", 0.0646], ["Se", "4f", "1/3", "2/3", 0.6848]], "relaxed_in": "r²SCAN+rVV10", "starting_structure": "a calculated one from the Materials Project"}, "ground_state": {"method": "r²SCAN+rVV10", "program": "dft", "energy_above_hull_meV_per_atom": 9, "magnetic_order": "antiferromagnetic"}, "notes_on_the_results": {"notes": ["By Löwdin's projections, Ta1's d orbitals hold 3.88 electrons, and dxy + dx²−y² − (dxz + dyz)/2 − dz² is −0.11, with z along the axis of Vzz; Ta2's d orbitals hold 3.88 electrons, and dxy + dx²−y² − (dxz + dyz)/2 − dz² is −0.02, with z along the axis of Vzz. These counts move charge from anions to cations, so they compare only between sites with like neighbours, and to about 0.03 electron. A positive imbalance makes Vzz more positive, but uneven p orbitals, which aren't counted, often outweigh it.", "At Se1 and Se2, a coarser mesh of k-points may change the gradient by up to a quarter, or by 0.04 × 10²¹ V/m² where it is small.", "The gradients are those of the magnetic state, whose order, uneven filling of the orbitals or slight distortion can give a site a gradient or an asymmetry that the structure's symmetry forbids. Where it makes a site's atoms differ, the largest is given. Vzz runs from −5.62 to −5.00 at Se2. An NQR line leaves out the hyperfine field of that order, which would split it.", "The remaining notes are on the crystal's structure and ground state.", "The crystal lies 9 meV per atom above another structure of this formula, a measured one (COD 2310532) in space group P6_3/mmc too but with its atoms arranged differently."]}, "run_times": {"this_property": ["r²SCAN+rVV10 single point with electric field gradients, 2 runs (48 atoms, spin-polarised): 3.7 min (54 k-points) and 10 min (120 k-points) on 16 vCPUs (AMD EPYC).", "r²SCAN+rVV10 single point, 2 runs (48 atoms, 96 k-points, spin-polarised): 16 to 18 min each on 16 vCPUs (AMD EPYC).", "Together these used 13 vCPU-hours."]}}